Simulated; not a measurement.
{"formula": "Sc5Sb4Se", "space_group": "Immm", "property": "Bader charges", "method": {"name": "r²SCAN, with Bader's analysis of the density", "program": "our DFT code", "known_error": "In our tests on over 100 crystals, our DFT code's and VASP's mean charges of an element differed by 0.01 e in the median, and by about 0.3 e at most, in perchlorates, where our DFT code's match a calculation with all the electrons."}, "notes": ["A Bader charge is not an oxidation state: in a salt it's usually smaller, and in an alloy it also counts how the atoms share the space.", "Our own script averages the atoms' charges, and gives any maximum of the density on a bond between two like atoms of a non-metal or metalloid to those atoms.", "Electrons between the atoms, as in an electride, count as an atom's unless the density has a maximum there.", "The values leave out spin–orbit coupling."], "values": {"mean_charges_e": {"Sc": 1.59, "Sb": -1.63, "Se": -1.46}, "mean_basin_volumes_Å3": {"Sc": 12.1, "Sb": 37.9, "Se": 32.1}}, "structure": {"cell": {"a": 4.092, "b": 5.813, "c": 20.551}, "sites": [["Sc", "2a", 0, 0, 0], ["Sc", "4i", 0, 0, 0.201], ["Sc", "4i", 0, 0, 0.4043], ["Sb", "4j", 0.5, 0, 0.0994], ["Sb", "4j", 0.5, 0, 0.303], ["Se", "2d", 0.5, 0, 0.5]], "relaxed_in": "r²SCAN", "starting_structure": "a calculated one from the Alexandria database"}, "ground_state": {"method": "r²SCAN", "program": "our DFT code", "energy_above_hull_meV_per_atom": 10, "magnetic_order": "none"}, "run_times": {"this_property": ["Our DFT code, r²SCAN single point with Bader charges (10 atoms, 392 k-points): 31 s on 4 vCPUs (AMD EPYC)."]}}